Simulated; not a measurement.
{"formula": "GdNiAl4Ge2", "space_group": "R-3m", "property": "Bader charges", "method": {"name": "r²SCAN, with Bader's analysis of the density", "program": "our DFT code", "known_error": "In our tests on over 100 crystals, our DFT code's and VASP's mean charges of an element differed by 0.01 e in the median, and by about 0.3 e at most, in perchlorates, where our DFT code's match a calculation with all the electrons."}, "notes": ["Sites are numbered by element in the order of the structure's list, and are given only where an element's atoms differ by 0.05 e or more.", "A Bader charge is not an oxidation state: in a salt it's usually smaller, and in an alloy it also counts how the atoms share the space.", "Our own script averages the atoms' charges, and gives any maximum of the density on a bond between two like atoms of a non-metal or metalloid to those atoms.", "Electrons between the atoms, as in an electride, count as an atom's unless the density has a maximum there.", "The remaining notes are on the crystal's structure and ground state.", "r²SCAN can choose the wrong magnetic order in a metal."], "caution": "The crystal's structure or ground state is in some doubt; see the notes after the results.", "structure": {"cell": {"a": 4.078, "c": 30.991}, "sites": [["Gd", "3a", 0, 0, 0], ["Ni", "3b", 0, 0, 0.5], ["Al", "6c", 0, 0, 0.1889], ["Al", "6c", 0, 0, 0.4232], ["Ge", "6c", 0, 0, 0.2758]], "relaxed_in": "r²SCAN", "starting_structure": "a calculated one from the Open Quantum Materials Database"}, "values": {"mean_charges_e": {"Gd": 1.56, "Ni": -3.76, "Al": 1.7, "Ge": -2.31}, "charges_of_unlike_sites_e": {"Al1": 1.67, "Al2": 1.74}, "mean_basin_volumes_Å3": {"Gd": 18.4, "Ni": 30.6, "Al": 8.6, "Ge": 32.7}}, "ground_state": {"method": "r²SCAN", "program": "our DFT code", "energy_above_hull_meV_per_atom": 0, "magnetic_order": "antiferromagnetic", "kind_of_order_is_decided_in_this_method": false}, "notes_on_the_results": {"notes": ["The remaining notes are on the crystal's structure and ground state.", "The magnetic order is undecided, since the lowest states are too close to rank with confidence."]}, "run_times": {"this_property": ["Our DFT code, r²SCAN single point with Bader charges (16 atoms, 361 k-points, spin-polarised): 25 s on 16 vCPUs (AMD EPYC)."]}}